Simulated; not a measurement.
{"series": "The ions of CuL (L neutral), in the gas", "what_changes": "the ligand L", "about": "These values are gathered from the members' own records, and the series may have further members that aren't given here. A pair of members is compared in the methods that have both. The methods disagree on it if two put it in opposite orders, each by more than any stated margin, and it's otherwise too close to tell if one is within that margin. Signs are counted likewise. A percentage is null where the mean size is within the margin. Agreement between methods doesn't show that they're right.", "quantities": [{"quantity": "the vertical ionisation energy, in eV", "methods_and_checks": ["Single points in PySCF, in a triple-zeta basis with diffuse functions (quadruple zeta for CCSD(T)), on ωB97X-D3(BJ) structures, with a shared spin–orbit shift and, unless the value is vertical, zero-point energy. A member may never have been made. The check that follows covers only the members that are marked as within it. On 24 measured vertical ionisation energies of transition metals' compounds (d⁰ and d¹⁰ halides and oxides, metallocenes and two carbonyls), ωB97M-V is off by a mean of 0.22 eV (2.3%), which passes the limit of 5% that was set beforehand, as do its trends."], "members": [{"member": "Cu(C2H4) (L = C2H4, ethylene)", "ωB97M-V": 6.2, "PBE0-D3(BJ)": 6.38, "r²SCAN-D4": 6.68, "B2GP-PLYP-D3(BJ)": 6.28, "CCSD(T)": 6.29}, {"member": "Cu(vtms) (L = vtms, vinyltrimethylsilane)", "ωB97M-V": 5.81, "PBE0-D3(BJ)": 5.95, "r²SCAN-D4": 6.26, "B2GP-PLYP-D3(BJ)": 5.9, "CCSD(T)": 5.92}, {"member": "Cu(CO) (L = CO, carbonyl)", "ωB97M-V": 6.69, "PBE0-D3(BJ)": 7.01, "r²SCAN-D4": 7.36, "B2GP-PLYP-D3(BJ)": 6.82, "CCSD(T)": 6.71}, {"member": "Cu(N2) (L = N2, dinitrogen)", "note": "Cu(N2) has its N2 only loosely held, 3.3 Å from Cu at the nearest, with no true bond.", "ωB97M-V": 7.57, "PBE0-D3(BJ)": 7.86, "r²SCAN-D4": 8.14, "B2GP-PLYP-D3(BJ)": 7.71, "CCSD(T)": 7.6}, {"member": "Cu(CNMe) (L = CNMe, methyl isocyanide)", "ωB97M-V": 5.35, "PBE0-D3(BJ)": 5.53, "r²SCAN-D4": 5.86, "B2GP-PLYP-D3(BJ)": 5.45, "CCSD(T)": 5.41}, {"member": "Cu(PF3) (L = PF3, trifluorophosphine)", "ωB97M-V": 6.48, "PBE0-D3(BJ)": 6.65, "r²SCAN-D4": 6.92, "B2GP-PLYP-D3(BJ)": 6.6, "CCSD(T)": 6.55}, {"member": "Cu(PH3) (L = PH3, phosphine)", "ωB97M-V": 5.79, "PBE0-D3(BJ)": 5.95, "r²SCAN-D4": 6.22, "B2GP-PLYP-D3(BJ)": 5.87, "CCSD(T)": 5.87}, {"member": "Cu(PMe3) (L = PMe3, trimethylphosphine)", "ωB97M-V": 5.1, "PBE0-D3(BJ)": 5.21, "r²SCAN-D4": 5.44, "B2GP-PLYP-D3(BJ)": 5.18, "CCSD(T)": 5.21}, {"member": "Cu(NH3) (L = NH3, ammine)", "ωB97M-V": 5.76, "PBE0-D3(BJ)": 5.95, "r²SCAN-D4": 6.21, "B2GP-PLYP-D3(BJ)": 5.85, "CCSD(T)": 5.82}], "agreement": {"margin": 0.05, "all methods": {"on_each_member's_sign": {"agree": 9, "disagree": 0}, "on_each_pair's_order": {"agree": 33, "disagree": 0, "too_close_to_tell": 3}}, "PBE0-D3(BJ) against ωB97M-V": {"on_each_member's_sign": {"agree": 9, "disagree": 0}, "on_each_pair's_order": {"agree": 33, "disagree": 0, "too_close_to_tell": 3}, "mean_difference": 0.193, "mean_absolute_difference_as_percent_of_the_mean_size": 3.2, "mean_absolute_difference_in_changes_between_members_as_percent_of_their_mean_size": 8.6}, "r²SCAN-D4 against ωB97M-V": {"on_each_member's_sign": {"agree": 9, "disagree": 0}, "on_each_pair's_order": {"agree": 33, "disagree": 0, "too_close_to_tell": 3}, "mean_difference": 0.482, "mean_absolute_difference_as_percent_of_the_mean_size": 7.9, "mean_absolute_difference_in_changes_between_members_as_percent_of_their_mean_size": 12.1}, "B2GP-PLYP-D3(BJ) against ωB97M-V": {"on_each_member's_sign": {"agree": 9, "disagree": 0}, "on_each_pair's_order": {"agree": 33, "disagree": 0, "too_close_to_tell": 3}, "mean_difference": 0.101, "mean_absolute_difference_as_percent_of_the_mean_size": 1.7, "mean_absolute_difference_in_changes_between_members_as_percent_of_their_mean_size": 3.0}, "CCSD(T) against ωB97M-V": {"on_each_member's_sign": {"agree": 9, "disagree": 0}, "on_each_pair's_order": {"agree": 33, "disagree": 0, "too_close_to_tell": 3}, "mean_difference": 0.07, "mean_absolute_difference_as_percent_of_the_mean_size": 1.2, "mean_absolute_difference_in_changes_between_members_as_percent_of_their_mean_size": 4.3}}}, {"quantity": "the adiabatic ionisation energy, in eV", "methods_and_checks": ["Single points in PySCF, in a triple-zeta basis with diffuse functions (quadruple zeta for CCSD(T)), on ωB97X-D3(BJ) structures, with a shared spin–orbit shift and, unless the value is vertical, zero-point energy. A member may never have been made. Each ion has the lowest form that any start reached. Other isomers weren't searched for, and may lie lower. The check that follows covers only the members that are marked as within it. On 23 measured adiabatic ionisation energies of transition metals' compounds (small oxides, carbonyls, Cp compounds and three monofluorides), ωB97M-V is off by a mean of 0.22 eV (2.9%), which passes the limit of 5% that was set beforehand, as do its trends."], "members": [{"member": "Cu(C2H4) (L = C2H4, ethylene)", "ωB97M-V": 5.81, "PBE0-D3(BJ)": 5.94, "r²SCAN-D4": 6.08, "B2GP-PLYP-D3(BJ)": 5.87, "CCSD(T)": 5.85}, {"member": "Cu(vtms) (L = vtms, vinyltrimethylsilane)", "note": "Cu(vtms)⁺ has 1 new Cu–C contact at a bonding distance (2.27 Å). So this value isn't comparable with an intact ion's.", "ωB97M-V": 5.32, "PBE0-D3(BJ)": 5.41, "r²SCAN-D4": 5.51, "B2GP-PLYP-D3(BJ)": 5.39, "CCSD(T)": 5.36}, {"member": "Cu(CO) (L = CO, carbonyl)", "ωB97M-V": 6.44, "PBE0-D3(BJ)": 6.75, "r²SCAN-D4": 7.07, "B2GP-PLYP-D3(BJ)": 6.56, "CCSD(T)": 6.46}, {"member": "Cu(N2) (L = N2, dinitrogen)", "note": "Cu(N2) has its N2 only loosely held, 3.3 Å from Cu at the nearest, with no true bond. Cu(N2)⁺ has 1 new Cu–N contact at a bonding distance (1.96 Å). So this value isn't comparable with an intact ion's.", "ωB97M-V": 6.69, "PBE0-D3(BJ)": 6.89, "r²SCAN-D4": 6.93, "B2GP-PLYP-D3(BJ)": 6.76, "CCSD(T)": 6.63}, {"member": "Cu(CNMe) (L = CNMe, methyl isocyanide)", "ωB97M-V": 5.34, "PBE0-D3(BJ)": 5.51, "r²SCAN-D4": 5.82, "B2GP-PLYP-D3(BJ)": 5.43, "CCSD(T)": 5.4}, {"member": "Cu(PF3) (L = PF3, trifluorophosphine)", "ωB97M-V": 6.35, "PBE0-D3(BJ)": 6.49, "r²SCAN-D4": 6.74, "B2GP-PLYP-D3(BJ)": 6.43, "CCSD(T)": 6.38}, {"member": "Cu(PH3) (L = PH3, phosphine)", "ωB97M-V": 5.73, "PBE0-D3(BJ)": 5.88, "r²SCAN-D4": 6.11, "B2GP-PLYP-D3(BJ)": 5.79, "CCSD(T)": 5.79}, {"member": "Cu(PMe3) (L = PMe3, trimethylphosphine)", "ωB97M-V": 5.02, "PBE0-D3(BJ)": 5.11, "r²SCAN-D4": 5.31, "B2GP-PLYP-D3(BJ)": 5.08, "CCSD(T)": 5.12}, {"member": "Cu(NH3) (L = NH3, ammine)", "ωB97M-V": 5.68, "PBE0-D3(BJ)": 5.86, "r²SCAN-D4": 6.08, "B2GP-PLYP-D3(BJ)": 5.76, "CCSD(T)": 5.71}], "agreement": {"margin": 0.05, "all methods": {"on_each_member's_sign": {"agree": 9, "disagree": 0}, "on_each_pair's_order": {"agree": 31, "disagree": 1, "too_close_to_tell": 4}}, "PBE0-D3(BJ) against ωB97M-V": {"on_each_member's_sign": {"agree": 9, "disagree": 0}, "on_each_pair's_order": {"agree": 34, "disagree": 0, "too_close_to_tell": 2}, "mean_difference": 0.162, "mean_absolute_difference_as_percent_of_the_mean_size": 2.8, "mean_absolute_difference_in_changes_between_members_as_percent_of_their_mean_size": 11.0}, "r²SCAN-D4 against ωB97M-V": {"on_each_member's_sign": {"agree": 9, "disagree": 0}, "on_each_pair's_order": {"agree": 31, "disagree": 1, "too_close_to_tell": 4}, "mean_difference": 0.363, "mean_absolute_difference_as_percent_of_the_mean_size": 6.2, "mean_absolute_difference_in_changes_between_members_as_percent_of_their_mean_size": 23.3}, "B2GP-PLYP-D3(BJ) against ωB97M-V": {"on_each_member's_sign": {"agree": 9, "disagree": 0}, "on_each_pair's_order": {"agree": 34, "disagree": 0, "too_close_to_tell": 2}, "mean_difference": 0.0767, "mean_absolute_difference_as_percent_of_the_mean_size": 1.3, "mean_absolute_difference_in_changes_between_members_as_percent_of_their_mean_size": 3.1}, "CCSD(T) against ωB97M-V": {"on_each_member's_sign": {"agree": 9, "disagree": 0}, "on_each_pair's_order": {"agree": 34, "disagree": 0, "too_close_to_tell": 2}, "mean_difference": 0.0356, "mean_absolute_difference_as_percent_of_the_mean_size": 0.8, "mean_absolute_difference_in_changes_between_members_as_percent_of_their_mean_size": 6.8}}}, {"quantity": "the adiabatic electron affinity, in eV"}, {"quantity": "the peak of the total cross section for ionisation by electrons, in Å²", "methods_and_checks": ["The binary-encounter-Bethe (BEB) model, on PySCF's Hartree–Fock orbitals with its threshold moved to DFT's ionisation energy, or on G₀W₀'s levels from ωB97X-D3(BJ). Both have core potentials beyond Ne. On 1 measured peak cross section of a transition metal's compound, BEB on Hartree–Fock's levels is off by 0.30 Å² (2.0%), but that is too few to judge."], "members": [{"member": "Cu(C2H4) (L = C2H4, ethylene)", "BEB on Hartree–Fock's levels": 8.5, "BEB on G₀W₀'s levels": 10.6}, {"member": "Cu(vtms) (L = vtms, vinyltrimethylsilane)", "BEB on Hartree–Fock's levels": 18.8, "BEB on G₀W₀'s levels": 23.2}, {"member": "Cu(CO) (L = CO, carbonyl)", "BEB on Hartree–Fock's levels": 6.02, "BEB on G₀W₀'s levels": 7.56}, {"member": "Cu(N2) (L = N2, dinitrogen)", "note": "Cu(N2) has its N2 only loosely held, 3.3 Å from Cu at the nearest, with no true bond.", "BEB on Hartree–Fock's levels": 6.26, "BEB on G₀W₀'s levels": 7.64}, {"member": "Cu(CNMe) (L = CNMe, methyl isocyanide)", "BEB on Hartree–Fock's levels": 9.52, "BEB on G₀W₀'s levels": 11.7}, {"member": "Cu(PF3) (L = PF3, trifluorophosphine)", "BEB on Hartree–Fock's levels": 8.25, "BEB on G₀W₀'s levels": 10.5}, {"member": "Cu(PH3) (L = PH3, phosphine)", "BEB on Hartree–Fock's levels": 7.92, "BEB on G₀W₀'s levels": 9.88}, {"member": "Cu(PMe3) (L = PMe3, trimethylphosphine)", "BEB on Hartree–Fock's levels": 15.2, "BEB on G₀W₀'s levels": 18.3}, {"member": "Cu(NH3) (L = NH3, ammine)", "BEB on Hartree–Fock's levels": 6.95, "BEB on G₀W₀'s levels": 8.78}], "agreement": {"BEB on G₀W₀'s levels against BEB on Hartree–Fock's levels": {"on_each_member's_sign": {"agree": 9, "disagree": 0}, "on_each_pair's_order": {"agree": 36, "disagree": 0}, "mean_difference": 2.3, "mean_absolute_difference_as_percent_of_the_mean_size": 23.7, "mean_absolute_difference_in_changes_between_members_as_percent_of_their_mean_size": 21.3}}}, {"quantity": "the mean static electronic polarisability, in Å³", "methods_and_checks": ["ωB97M-V without its VV10 term, in PySCF, with all electrons in x2c-TZVPPall and diffuse functions. The polarisability is the electronic part alone, from the dipole in small static fields. The check that follows covers only the members that are marked as within it. On 16 measured polarisabilities (of hydrides, halides, three metallocenes and OsO4), ωB97M-V is off by a mean of 0.31 Å³ (3.6%), which passes the limit of 6% that was set beforehand, as do its trends."], "members": [{"member": "Cu(C2H4) (L = C2H4, ethylene)", "ωB97M-V": 11.9}, {"member": "Cu(vtms) (L = vtms, vinyltrimethylsilane)", "ωB97M-V": 20.6}, {"member": "Cu(CO) (L = CO, carbonyl)", "ωB97M-V": 11.2}, {"member": "Cu(N2) (L = N2, dinitrogen)", "note": "Cu(N2) has its N2 only loosely held, 3.3 Å from Cu at the nearest, with no true bond.", "ωB97M-V": 9.1}, {"member": "Cu(CNMe) (L = CNMe, methyl isocyanide)", "ωB97M-V": 14.0}, {"member": "Cu(PF3) (L = PF3, trifluorophosphine)", "ωB97M-V": 11.5}, {"member": "Cu(PH3) (L = PH3, phosphine)", "ωB97M-V": 13.6}, {"member": "Cu(PMe3) (L = PMe3, trimethylphosphine)", "ωB97M-V": 19.3}, {"member": "Cu(NH3) (L = NH3, ammine)", "ωB97M-V": 12.0}]}]}